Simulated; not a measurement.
{"formula": "CsGeI3", "space_group": "R3m", "property": "relaxed structure and ground state", "method": {"name": "LDA", "program": "dft", "in_general": "The crystal is relaxed with density functional theory in a plane-wave PAW code, using LDA, the local density approximation, with spin. DFT starts from a learned potential's guess (PET-MAD or PET-OMat) where that lies near the starting structure, and from the starting structure too where the guess goes far. A few collinear magnetic orders are tried wherever a moment survives, and the relaxation keeps the starting symmetry unless such an order lowers it. All this is at 0 K, for perfectly ordered crystals, without zero-point energy, spin–orbit coupling, a Hubbard U or long-range dispersion forces.", "caveats": ["Spin–orbit coupling, which is left out, may narrow or close this gap. In our tests on 207 iodides, pooled over methods from PBE and r²SCAN to hybrids and G₀W₀, it took 0.2 eV off the gap in the median, and up to 0.5.", "Its PAW files were made for PBE, and in tests two programs' LDA formation energies typically differed by 0.01 eV per atom, and by 0.02 in oxides."]}, "structure": {"cell": {"a": 8.129, "c": 10.05}, "sites": [["Cs", "3a", 0, 0, 0], ["Ge", "3a", 0, 0, 0.4808], ["I", "9b", 0.168, 0.832, 0.3342]], "relaxed_in": "LDA", "starting_structure": "a measured one from the Crystallography Open Database", "before_relaxation": {"space_group": "R3m", "cell": {"a": 8.358, "c": 10.61}, "sites": [["Cs", "3a", 0, 0, 0], ["Ge", "3a", 0, 0, 0.4706], ["I", "9b", 0.1639, 0.8361, 0.3391]]}}, "values": {"volume_Å3_per_atom": 38.34, "density_g_per_cm3": 5.08, "formation_energy_eV_per_atom": -0.84, "band_gap_eV": 0.33, "least_direct_gap_eV": 0.36, "magnetic_order": "none"}, "measured": ["Measured at an unlisted temperature: a = 8.358 Å and c = 10.610 Å (Stoumpos et al., Journal of the American Chemical Society, 2015; COD 4123710). The relaxed volume is 10.4% smaller. In the measured cell, the relaxed fractional coordinates put every atom within 0.12 Å of its measured place."], "notes_on_the_results": {"notes": ["Relaxed CsGeI₃: space group R3m, 5 atoms in the primitive cell, 38.34 Å³ per atom, 5.08 g/cm³", "Neighbours: Cs has 12 I (6 at 4.06, 3 at 4.07 and 3 at 4.11 Å) [CsI₁₂ cuboctahedron]. Ge has 6 I (3 at 2.79 and 3 at 2.99 Å) [GeI₆ octahedron, angles 85 to 95°]. I has 2 Ge at 2.79 and 2.99 Å (173° apart) and 4 Cs (2 at 4.06, 1 at 4.07 and 1 at 4.11 Å).", "Formation energy: −0.840 eV per atom, from bcc Cs (space group Im-3m), Ge (space group Fd-3m) and solid I₂ (space group Cmce).", "Magnetism: no moments survive from a start with parallel spins.", "Band gap (LDA): 0.33 eV, indirect, from the zone-boundary point k = (0, 0, 1.5) to a point near k = (0.02, 0.95, 0.5). At their nearest, the two edges' k-points lie 0.04 Å⁻¹ apart. The least direct gap is 0.36 eV, at a point near k = (0.01, 0.98, 0.5). Spin–orbit coupling, which is left out, may narrow or close this gap. In our tests on 207 iodides, pooled over methods from PBE and r²SCAN to hybrids and G₀W₀, it took 0.2 eV off the gap in the median, and up to 0.5. Here k is in the reciprocal axes of the conventional cell."]}, "run_times": {"this_calculation": ["LDA single point (5 atoms, 54 k-points, spin-polarised): 10 s on 4 vCPUs (Intel Xeon).", "LDA relaxation, 2 runs (5 atoms): 69 s (108 k-points, 14 steps) and 69 s (256 k-points, 8 steps) on 4 vCPUs (Intel Xeon).", "LDA single point with band energies, 4 runs (5 atoms, 112 k-points): from 7 s (bands at 3 k-points) to 18 s (bands at 100 k-points) on 4 vCPUs, summing to 50 s.", "Together these used 13 vCPU-minutes."]}}